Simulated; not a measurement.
{"formula": "SrMnTeO6", "space_group": "P312", "property": "phonon spectrum", "method": {"name": "harmonic phonons by finite displacements in r²SCAN+U", "program": "The DFT code for the forces and phonopy 4.13 for the interpolation, with our own scripts for the force constants and sums", "known_error": "In our tests of r²SCAN on magnetic insulators, mostly with a U, the highest optical frequency at Γ, without any longitudinal shift, was typically 1% from the measured one and at worst 35% (17 crystals), and the entropy, which lacks the spins' part, up to 22% too low (4)."}, "notes": ["The force constants are from frozen waves at 6 distinct wavevectors, on a superlattice that is at least 10 Å across.", "In its magnetic state the force constants repeat in a cell 2 times the primitive one, in which modes are counted.", "The LO–TO splitting is from Born charges and ε∞ found by perturbation theory with PBEsol+U, on the crystal as relaxed in PBEsol+U, with a U of 3.9 eV on Mn, so the longitudinal modes and the highest frequency are less sure than the rest.", "The modes are counted in a larger cell than the crystal's primitive one, and each wave holds several of the crystal's own. So Γ, the zone's boundary and a wave that doubles the cell are here the larger cell's, and no frequency counts as the crystal's value at one of those.", "The sums over the modes are given whether or not the crystal survives to each temperature, and leave out anharmonicity, thermal expansion and the spins' part.", "An instability between the calculated wavevectors could be missed, as could a weak one to a uniform strain.", "The Debye temperature is that of a Debye spectrum with the same mean frequency, and can lie far from the usual one, which rests on the sound waves.", "The dispersion's lines are in the reciprocal axes of the conventional cell, and run from Γ up to the wave that doubles the cell in which modes are counted, so each point also has the modes that are folded onto it. A point with * is interpolated, which is least sure for the lowest branches, and can make a real mode imaginary. At ζ = 0 the longitudinal modes have their shift for that direction. The moments make some equivalent directions unlike. Each line is only one of those, and its indices don't say which.", "Wavevectors q are in the reciprocal axes of the conventional cell.", "The values leave out spin–orbit coupling.", "The remaining notes are on the crystal's structure and ground state.", "In our tests on oxides, the gap in r²SCAN with a U missed measured ones by 0.5 eV on average, and was about as often too wide as too narrow.", "r²SCAN+U can choose the wrong magnetic order, or give one to a crystal that really has none."], "structure": {"cell": {"a": 5.084, "c": 5.42}, "sites": [["Sr", "1a", 0, 0, 0], ["Mn", "1d", "1/3", "2/3", 0.5], ["Te", "1f", "2/3", "1/3", 0.5], ["O", "6l", 0.0029, 0.3803, 0.6977]], "relaxed_in": "r²SCAN+U (U = 1.7 eV on Mn)", "starting_structure": "a calculated one from the Alexandria database"}, "values": {"has_imaginary_modes": false, "highest_frequency_cm-1": 718, "dispersion_in_the_larger_cell_cm-1": {"(ζ, 0, 0)": {"ζ = 0": [0, 0, 0, 61, 88, 113, 127, 135, 139, 142, 149, 164, 205, 216, 230, 233, 239, 239, 274, 279, 293, 300, 315, 323, 330, 350, 388, 390, 391, 394, 480, 500, 509, 513, 518, 519, 568, 574, 575, 576, 589, 617, 625, 630, 641, 641, 642, 648, 694, 696, 698, 699, 704, 714], "ζ = 1/4*": [40, 73, 81, 103, 114, 116, 119, 127, 139, 145, 146, 168, 192, 198, 222, 235, 240, 252, 271, 276, 278, 302, 314, 324, 343, 344, 373, 378, 391, 393, 487, 495, 511, 513, 521, 522, 561, 564, 579, 584, 601, 611, 624, 635, 639, 642, 645, 650, 693, 695, 699, 699, 705, 715], "ζ = 1/2": [61, 74, 88, 88, 113, 116, 126, 135, 142, 145, 156, 163, 214, 216, 239, 239, 242, 247, 274, 286, 290, 293, 300, 302, 312, 315, 382, 388, 389, 393, 496, 500, 512, 519, 519, 521, 552, 568, 574, 585, 614, 617, 624, 624, 641, 642, 644, 648, 693, 694, 698, 699, 704, 715]}, "(ζ, ζ, 0)": {"ζ = 0": [0, 0, 0, 61, 88, 113, 127, 135, 139, 142, 149, 164, 205, 216, 230, 233, 239, 239, 274, 279, 293, 300, 315, 323, 330, 350, 388, 390, 391, 394, 480, 500, 509, 513, 518, 519, 568, 574, 575, 576, 589, 617, 625, 630, 641, 641, 642, 648, 694, 696, 698, 699, 704, 714], "ζ = 1/3*": [76, 88, 91, 96, 110, 117, 125, 133, 137, 146, 152, 181, 186, 214, 219, 227, 239, 250, 274, 279, 281, 289, 312, 329, 336, 353, 364, 377, 385, 392, 492, 494, 511, 513, 517, 527, 544, 558, 582, 600, 607, 610, 620, 625, 632, 636, 646, 663, 693, 698, 699, 703, 705, 707], "ζ = 1/2": [61, 74, 88, 88, 113, 116, 126, 135, 142, 145, 156, 163, 214, 216, 239, 239, 242, 247, 274, 286, 290, 293, 300, 302, 312, 315, 382, 388, 389, 393, 496, 500, 512, 519, 519, 521, 552, 568, 574, 585, 614, 617, 624, 624, 641, 642, 644, 648, 693, 694, 698, 699, 704, 715]}, "(0, 0, ζ)": {"ζ = 0": [0, 0, 0, 61, 88, 113, 127, 127, 135, 142, 164, 191, 205, 216, 230, 230, 239, 239, 274, 291, 293, 300, 315, 323, 330, 330, 388, 390, 390, 394, 480, 480, 500, 513, 518, 519, 519, 568, 574, 581, 589, 589, 617, 625, 630, 641, 641, 694, 696, 696, 698, 699, 704, 709], "ζ = 1/4*": [43, 49, 73, 74, 91, 102, 120, 122, 135, 145, 158, 193, 207, 215, 223, 223, 240, 244, 279, 286, 293, 302, 314, 318, 331, 335, 385, 389, 391, 393, 477, 487, 497, 516, 516, 519, 519, 557, 580, 581, 589, 597, 615, 631, 631, 637, 645, 692, 693, 695, 698, 699, 709, 713], "ζ = 1/2": [68, 68, 73, 88, 106, 109, 109, 116, 126, 145, 156, 193, 209, 214, 218, 218, 242, 247, 282, 285, 291, 302, 312, 313, 335, 335, 382, 390, 391, 391, 485, 485, 496, 517, 517, 519, 521, 552, 585, 585, 596, 596, 614, 624, 629, 643, 648, 690, 690, 693, 699, 700, 715, 716]}}, "density_of_states": {"bin_width_cm-1": 40, "percent_of_modes": [0, 4, 8, 8, 5, 7, 5, 7, 5, 7, 0, 0, 9, 5, 6, 9, 5, 11]}, "mean_frequency_cm-1": 394, "mean_frequency_by_element_cm-1": {"Sr": 129, "Mn": 351, "Te": 253, "O": 469}, "debye_temperature_of_the_mean_frequency_K": 757, "widest_gap_cm-1": 80, "branch_groups": [{"branches": 26, "range_cm-1": [0, 355], "kinetic_energy_percent": {"O": 47, "Sr": 23, "Te": 18, "Mn": 12}}, {"branches": 4, "range_cm-1": [364, 396], "kinetic_energy_percent": {"O": 53, "Mn": 34, "Te": 13}}, {"branches": 24, "range_cm-1": [476, 718], "kinetic_energy_percent": {"O": 90}}], "zero_point_energy_meV_per_atom": 73.3, "vibrational_free_energy_meV_per_atom": {"50 K": 73, "100 K": 72, "200 K": 63, "298 K": 48, "600 K": -32, "1000 K": -193}, "vibrational_entropy_J_per_K_mol_atoms": {"50 K": 1.2, "100 K": 4.5, "200 K": 11.5, "298 K": 17.9, "600 K": 32.4, "1000 K": 44.4}, "isochoric_heat_capacity_J_per_K_mol_atoms": {"50 K": 2.7, "100 K": 7.0, "200 K": 13.8, "298 K": 18.1, "600 K": 22.8, "1000 K": 24.1}, "isochoric_specific_heat_at_298_K_J_per_g_K": 0.445, "mean_on_site_force_constant_N_per_m": {"Sr": 100, "Mn": 491, "Te": 737, "O": 241}, "rms_displacement_along_one_axis_at_298_K_Å": {"Sr": 0.086, "Mn": 0.066, "Te": 0.063, "O": 0.086}, "rms_displacement_along_one_axis_at_0_K_Å": {"Sr": 0.041, "Mn": 0.036, "Te": 0.029, "O": 0.055}, "rms_displacement_by_axis_at_298_K_Å": {"Sr": {"c": 0.075, "perpendicular to c": 0.091}, "Mn": {"c": 0.078, "perpendicular to c": 0.06}, "Te": {"c": 0.073, "perpendicular to c": 0.058}, "O": {"c": 0.091, "perpendicular to c": 0.083}}}, "ground_state": {"method": "r²SCAN+U", "program": "dft", "energy_above_hull_meV_per_atom": 0, "magnetic_order": "antiferromagnetic"}, "notes_on_the_results": {"notes": ["At Γ the optical modes are at 61, 88, 113, 127 (×2), 135, 142, 149, 164, 205, 216, 230, 230, 239, 239, 274, 279, 293, 300, 315, 323, 330, 330, 388, 390, 390, 394, 480, 480, 500, 513, 518, 519, 519, 568, 574, 576, 589 (×2), 617, 625, 630, 641, 641, 642, 694, 696 (×2), 698, 699 and 704 cm⁻¹. That is without the field of a longitudinal wave, with which the highest is 714 cm⁻¹.", "On the zone's boundary, where a wave doubles the cell, the lowest mode at each point is 61 cm⁻¹ at q = (1/2, 0, 0), 65 cm⁻¹ at q = (1/4, 0, 1/4), 68 cm⁻¹ at q = (0, 0, 1/2), 74 cm⁻¹ at q = (1/4, 1/4, 1/4) and 99 cm⁻¹ at q = (1/2, −1/4, 1/4). The softest has 44% of its kinetic energy on Sr, 25% on Te and 22% on O, and moves the atoms mostly perpendicular to c. Sr moves furthest.", "The forces are those of its calculated antiferromagnetic order at 0 K."]}, "run_times": {"this_property": ["r²SCAN+U single point, 247 runs (spin-polarised): from 27 s (36 atoms, 32 k-points) to 2.4 min (72 atoms, 16 k-points) on 16 vCPUs, summing to 4.7 h.", "PBEsol+U single point, 2 runs (36 atoms, spin-polarised): 20 s (18 k-points) and 3.4 min (100 k-points) on 4 vCPUs.", "PBEsol+U relaxation (36 atoms, 18 k-points, spin-polarised, 6 steps): 59 s on 4 vCPUs (Intel Xeon 6975P-C).", "PBEsol+U single point with band energies (36 atoms, 100 k-points, bands at 43 k-points, spin-polarised): 94 s on 16 vCPUs (Intel Xeon).", "PBEsol+U single point with band energies (36 atoms, 100 k-points, bands at 20 k-points, spin-polarised): 5 s on one H100 GPU.", "PBEsol+U DFPT permittivity and Born charges with their ground state (36 atoms, 36 k-points, 4×4×4 k-mesh for the field's response in a reduced basis, spin-polarised): 21 min on 16 vCPUs (Intel Xeon).", "phonopy, phonon spectrum and thermal properties from given force constants (18 atoms): 10 s on 4 vCPUs (AMD EPYC).", "phonopy, phonon density of states from given force constants (18 atoms): 5 s on 4 vCPUs (AMD EPYC).", "phonopy, phonon dispersion from given force constants (18 atoms): 3 s on 4 vCPUs (AMD EPYC).", "Together these used 81 vCPU-hours and 5 s of an H100."]}}